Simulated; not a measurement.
{"formula": "SnNb3(PO4)6", "space_group": "R3", "property": "electronic permittivity and Born charges", "method": {"name": "HSE06 perturbation theory, with the ions held, on the structure from r²SCAN, in its magnetic order", "program": "dft", "known_error": "In our tests of HSE06 on 15 magnetic insulators, beside four in which it gave no value or didn't finish, the electronic permittivity was typically 6% from the measured one, and no crystal's mean error was much over 10%, except in two compounds of Eu, whose values were 20 and 51% too high, but no tested crystal had a moment on a 4d or 5d metal."}, "notes": ["The indices and the reflectance, at normal incidence, hold well below the gap and above the vibrations, and the polarisability is by Clausius and Mossotti's relation. A single permittivity is a mean over directions, and the single index and the reflectance follow from the mean electronic permittivity. The principal indices are listed lowest first, and the birefringence is their spread.", "Tensors have x along a and y in the plane of a and b, and a Born tensor is that of the atom at its site's listed position, with a row for each direction of the field. An element's sites are numbered in the structure's order.", "The values leave out spin–orbit coupling.", "The remaining notes are on the crystal's structure and ground state.", "r²SCAN can choose the wrong magnetic order, or give one to a crystal that really has none."], "caution": "Some of these results are doubtful; see the notes after them.", "structure": {"cell": {"a": 8.706, "c": 22.192}, "sites": [["Sn", "3a", 0, 0, -0.0005], ["Nb", "3a", 0, 0, 0.216], ["Nb", "3a", 0, 0, 0.4991], ["Nb", "3a", 0, 0, 0.7143], ["P", "9b", 0.0049, 0.2839, 0.1056], ["P", "9b", 0.0022, 0.7153, 0.6076], ["O", "9b", 0.0101, 0.8211, 0.5512], ["O", "9b", 0.0092, 0.819, 0.2651], ["O", "9b", 0.0484, 0.2138, 0.7636], ["O", "9b", 0.0589, 0.2152, 0.0513], ["O", "9b", 0.1546, 0.4757, 0.1162], ["O", "9b", 0.158, 0.4789, 0.8291], ["O", "9b", 0.1637, 0.707, 0.3297], ["O", "9b", 0.1773, 0.7184, 0.6123]], "relaxed_in": "r²SCAN", "starting_structure": "a guess, made by putting other elements into another crystal's structure, and relaxing or resizing it with learned potentials"}, "values": {"electronic_permittivity": 3.21, "refractive_index": 1.79, "principal_refractive_indices": [1.779, 1.779, 1.817], "birefringence": 0.038, "reflectance_below_the_gap": 0.08, "electronic_polarisability_Å3_per_formula_unit": 49.2, "electronic_permittivity_tensor": [[3.17, 0, 0], [0, 3.17, 0], [0, 0, 3.3]], "born_charges_e": [{"site": "Sn", "mean": 4.77, "tensor": [[4.77, -0.34, 0], [0.34, 4.77, 0], [0, 0, 4.76]]}, {"site": "Nb1", "mean": 6.97, "tensor": [[7.22, -0.27, 0], [0.27, 7.22, 0], [0, 0, 6.48]]}, {"site": "Nb2", "mean": 7.13, "tensor": [[7.21, 0.22, 0], [-0.22, 7.21, 0], [0, 0, 6.97]]}, {"site": "Nb3", "mean": 5.81, "tensor": [[5.97, -0.38, 0], [0.38, 5.97, 0], [0, 0, 5.48]]}, {"site": "P1", "mean": 4.84, "tensor": [[5.0, 0.2, 0.77], [-0.53, 5.22, -0.34], [1.55, 0.99, 4.31]]}, {"site": "P2", "mean": 4.41, "tensor": [[4.14, 0.14, 0.24], [-0.17, 5.11, -0.33], [0.94, 0.96, 3.98]]}, {"site": "O1", "mean": -2.17, "tensor": [[-1.45, 0.66, -0.8], [0.95, -2.75, 1.82], [-0.73, 0.94, -2.31]]}, {"site": "O2", "mean": -2.35, "tensor": [[-2.38, 1.81, -0.84], [1.46, -2.97, 1.05], [-0.96, 1.44, -1.71]]}, {"site": "O3", "mean": -2.52, "tensor": [[-1.83, 0.96, 0.43], [1.19, -3.99, -1.58], [0.93, -1.86, -1.75]]}, {"site": "O4", "mean": -1.93, "tensor": [[-1.64, 0.38, 0.48], [0.55, -1.88, -0.79], [0.44, -0.79, -2.27]]}, {"site": "O5", "mean": -2.5, "tensor": [[-1.57, -1.21, -0.67], [-1.08, -3.93, -1.27], [-0.96, -1.93, -1.99]]}, {"site": "O6", "mean": -2.28, "tensor": [[-1.68, -1.0, -1.08], [-0.91, -2.66, -1.81], [-0.54, -1.33, -2.5]]}, {"site": "O7", "mean": -1.84, "tensor": [[-2.05, -0.01, -1.08], [-0.15, -1.15, -0.11], [-1.14, 0.05, -2.31]]}, {"site": "O8", "mean": -1.89, "tensor": [[-3.09, 0.11, -0.55], [0.21, -1.22, 0.07], [-1.01, -0.07, -1.36]]}]}, "ground_state": {"method": "r²SCAN", "program": "dft", "energy_above_hull_meV_per_atom": 0, "magnetic_order": "ferromagnetic"}, "notes_on_the_results": {"notes": ["Where the gap without exact exchange is narrow or closed, as it is here, HSE06's electronic permittivity can be far off.", "The structure's stability wasn't tested in HSE06. In PBEsol+U a vibration at Γ is imaginary, at 99i cm⁻¹.", "The remaining notes are on the crystal's structure and ground state.", "Without a U, the gap in r²SCAN of a compound with moments on an open d shell can be several times too narrow."]}, "run_times": {"this_property": ["HSE06 single point (34 atoms, 16 k-points, spin-polarised): 2.4 min on 16 vCPUs (Intel Xeon).", "HSE06 DFPT permittivity and Born charges with their ground state (34 atoms, 16 k-points, further k-points of its own for the field's response, spin-polarised): 20 min on 32 vCPUs (Intel Xeon).", "Together these used 11 vCPU-hours."]}}